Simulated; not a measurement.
{"formula": "Rb2Ag2PuSe4", "space_group": "C2/m", "property": "effective masses", "method": {"name": "r²SCAN+rVV10 without spin–orbit coupling or phonons, as the bare bands' conductivity masses, averaged over each edge's carriers at 300 K", "program": "The DFT code and BoltzTraP2 26.3.1", "known_error": "We have no test on magnets or on bands as narrow as its electrons', whose masses depend strongly on the functional, and whose real carriers often hop as small polarons."}, "notes": ["A carrier's mass is the harmonic mean over directions.", "The distance to the next band is the least at one k-point, among the states within 0.1 eV of the edge.", "The moments are held in their order, which a real crystal may have lost at 300 K. Another order, even of nearly the same energy, can halve or double a heavy mass.", "Values are capped at 50 mₑ. A heavier mass is only rough, and the interpolation's noise can make it far too light.", "In reality an actinide's 5f bands are much changed by spin–orbit coupling and by correlation, which are left out, so the figures for any edge that is made of them are only a rough guide.", "The remaining notes are on the crystal's structure and ground state.", "A partly filled 5f shell has several states in r²SCAN, and a calculation can end in one that is up to 0.1 eV per atom above the lowest, with another gap and another ranking of the magnetic orders.", "r²SCAN puts the filled 5f levels of plutonium too high and the empty ones too low, so the real gap may be much wider than r²SCAN's.", "r²SCAN+rVV10 can choose the wrong magnetic order, or give one to a crystal that really has none."], "caution": "Some of these results are doubtful; see the notes after them.", "values": {"electron_mass_mₑ": 6.8, "electron_masses_by_direction_mₑ": {"along b": 2.9, "along a": 9.9, "normal to the ab plane": "over 50"}, "electron_density_of_states_mass_mₑ": 8.5, "effective_density_of_conduction_states_at_300_K_per_cm3": 6.2e+20, "distance_to_the_next_conduction_band_of_its_spin_eV": 0.08, "hole_mass_mₑ": 1.2, "hole_masses_by_direction_mₑ": {"along b": 0.44, "along a": 4.3, "normal to the ab plane": "over 50"}, "hole_density_of_states_mass_mₑ": 2.4, "effective_density_of_valence_states_at_300_K_per_cm3": 9.6e+19, "distance_to_the_next_valence_band_of_its_spin_eV": 0.0}, "structure": {"cell": {"a": 15.429, "b": 4.254, "c": 8.068, "beta": 109.7}, "sites": [["Rb", "4i", 0.1341, 0, 0.5703], ["Ag", "4i", 0.3182, 0, 0.0178], ["Pu", "2a", 0, 0, 0], ["Se", "4i", 0.1922, 0, 0.1922], ["Se", "4i", 0.4891, 0, 0.2332]], "relaxed_in": "r²SCAN+rVV10", "starting_structure": "a calculated one from the Alexandria database"}, "ground_state": {"method": "r²SCAN+rVV10", "program": "dft", "energy_above_hull_meV_per_atom": 0, "magnetic_order": "antiferromagnetic"}, "notes_on_the_results": {"notes": ["Electrons: 2.92 mₑ along b, 9.87 along a and over 16000 normal to the ab plane, with a harmonic mean of 6.76. Their density-of-states mass, with all bands and valleys, is 8.45 mₑ. At the edge's own wavevector, the next band of its spin lies 0.13 eV higher. Among the states within 0.1 eV of the edge, that vertical distance falls to about 0.08 eV.", "Holes: 0.44 mₑ along b, 4.29 along a and 540 normal to the ab plane, with a harmonic mean of 1.20. Their density-of-states mass, with all bands and valleys, is 2.44 mₑ. At the edge's own wavevector, the next band of its spin lies 0.15 eV lower. Among the states within 0.1 eV of the edge, that vertical distance falls to zero.", "The gap of these bands, 0.27 eV, is well under HSE06's, 0.74, so their edges may be other states than the real ones, or have other shapes.", "The magnetic cell is twice as large as the crystal's primitive cell. That folds the bands, so the next band can be the same one, brought from another wavevector.", "The remaining notes are on the crystal's structure and ground state.", "The ground state's moments on plutonium are the spins alone, without the orbital moments that spin–orbit coupling brings. The real moments on plutonium, and their order, may be quite different, or they may vanish.", "The ground state's band edges weren't searched for again with spin–orbit coupling, so its gap with that may be too wide."]}, "run_times": {"this_property": ["r²SCAN+rVV10 single point with band energies, 6 runs (18 atoms, 80 k-points, spin-polarised): from 1.8 min (bands at 39 k-points) to 6.7 min (bands at 320 k-points) on 16 vCPUs, summing to 23 min.", "BoltzTraP2, band interpolation and Boltzmann transport (18 atoms, 16 bands, 503 irreducible k-points): 7 s on 4 vCPUs (AMD EPYC).", "Together these used 6.0 vCPU-hours."]}}